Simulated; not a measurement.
{"material": "amorphous Al₈₉Si₁₁ oxynitride with 45% N", "family": "amorphous high-κ oxides", "design": {"base": "Al", "second": "Si", "second_percent": 11, "third": null, "third_percent": 0, "fourth": null, "fourth_percent": 0, "nitrogen": 45}, "nominal_atomic_percent": {"Al": 39.22, "N": 25.17, "O": 30.76, "Si": 4.85}, "method": "One cell of this glass, which learned potentials quenched from the melt and DFT then relaxed. One cell's values scatter about the glass's. Springs kept the hot anions from pairing. So fast a quench leaves more disorder than a real glass has, and the composition may really crystallise or unmix. VASP then calculated the cells in r²SCAN+rVV10 at one k-point, without spin. A cell counts as relaxed if no force is over 0.15 eV/Å. A learned potential proposes how the ions follow a strain or a field, and directions in which it slides are pinned. That can leave one cell's modulus a fifth too high. The moduli are Voigt's averages, an upper bound. Neighbours are counted within 1.32 times the cation's usual distance to its three nearest anions, and their means are over the cations. The mean bond length averages each kind of bond's median. The formation energy is from the elements' crystals and molecules, whose runs had their own cutoff and k-meshes, with no correction. The electrons' responses are plain r²SCAN's. The spectrum is of independent electrons on a finer mesh, with the empty bands raised by HSE06's shift. Tauc's line is fitted where α is 30,000 to 200,000 per cm, and no gap is given where it ends well below the cells' lowest transitions. The index is at 633 nm, from ε∞ in a finite field, with that spectrum's dispersion.", "check_against_measurements": {"summary": "Against measurements on dense films and bulk glasses of oxides and oxynitrides, this method's mean error, and its root-mean-square error in a change, were: density 1% low and 5% (45 cases); Young's modulus 18% low and 21% (29 cases); index 1% high and 3% (34 cases); dielectric constant κ 3% low and 37% (76 cases); Tauc gap 13% low and 23% (31 cases, and 1 with no value). Over amorphous materials of all sorts, they were 1% high and 2% for 50 bond lengths, and 1% high and 13% for 53 coordination numbers. No formation energy or thermal conductivity was compared.", "properties": {"density": {"bar": "met", "least_change_taken_as_resolved": "12%"}, "Young's modulus": {"bar": "missed, with an error in a change of 21% (23% among films), against a bar of 11% and 64% for predicting no change", "least_change_taken_as_resolved": "26%"}, "refractive index": {"bar": "missed, with an error in a change of 4.1% among films, against a bar of 3.5% and 19% for predicting no change", "least_change_taken_as_resolved": "7%"}, "dielectric constant κ": {"bar": "missed, with an error in a change of 37% (45% among films), against a bar of 15% and 90% for predicting no change", "least_change_taken_as_resolved": "57%"}, "Tauc gap": {"bar": "missed, with an error in a change of 23%, against a bar of 9% and 39% for predicting no change", "least_change_taken_as_resolved": "26%"}, "mean bond length": {"bar": "missed, with an error in a change of 2.7% among films, against a bar of 2% and 22% for predicting no change", "least_change_taken_as_resolved": "4%"}, "mean coordination number": {"bar": "missed, with an error in a change of 13% (15% among films), against a bar of 10% and 69% for predicting no change", "least_change_taken_as_resolved": "17%"}}}, "atoms_in_the_cell": {"Al": 39, "N": 25, "O": 31, "Si": 5}, "density_g_per_cm3": 3.064, "youngs_modulus_gpa": 200.633, "mean_coordination": 4.159, "mean_bond_length_angstrom": 1.82, "formation_energy_ev_per_atom": -2.305, "static_dielectric_constant": 8.19, "refractive_index": 1.853, "tauc_gap_ev": 4.731, "bulk_modulus_gpa": 148.017, "shear_modulus_gpa": 78.736, "electronic_dielectric_constant": 3.352, "hse06_gap_between_levels_at_gamma_ev": 4.076, "failures": [], "structure_from_the_learned_potential": {"cubic_cell_side_angstrom": 10.343, "positions_angstrom": {"Al": [[2.895, 9.936, 7.964], [8.323, 3.534, 2.777], [2.57, 6.777, 9.283], [0.438, 3.817, 6.575], [1.403, 3.542, 9.076], [7.985, 9.374, 8.855], [4.099, 6.922, 7.157], [0.195, 0.585, 9.41], [9.956, 5.893, 9.328], [10.223, 8.213, 3.413], [2.994, 8.005, 4.061], [5.438, 0.957, 8.02], [0.797, 8.503, 0.737], [4.468, 5.356, 4.406], [4.213, 2.834, 9.851], [3.814, 8.063, 1.347], [6.85, 2.022, 0.456], [0.759, 3.036, 3.217], [7.038, 4.739, 9.684], [5.751, 9.021, 6.742], [8.87, 2.347, 5.407], [9.594, 3.183, 0.391], [5.667, 3.509, 6.995], [4.48, 0.18, 4.947], [7.212, 6.244, 7.489], [3.729, 0.214, 0.591], [7.745, 5.23, 4.527], [9.309, 7.454, 6.082], [6.005, 7.86, 3.701], [8.178, 2.26, 8.199], [8.03, 7.097, 1.363], [2.746, 4.929, 1.416], [9.609, 10.304, 7.064], [5.714, 4.496, 1.638], [1.871, 0.123, 2.953], [9.171, 0.575, 2.035], [7.856, 9.84, 4.574], [6.537, 2.039, 3.591], [3.115, 4.104, 6.974]], "N": [[5.053, 9.313, 0.764], [1.319, 7.274, 4.003], [3.071, 6.549, 0.661], [4.087, 4.3, 2.719], [6.054, 9.293, 4.92], [9.649, 2.424, 2.099], [2.166, 1.939, 3.089], [0.995, 9.913, 7.919], [0.724, 7.241, 6.605], [7.987, 3.114, 9.818], [0.764, 7.442, 9.43], [8.864, 5.288, 3.047], [8.865, 0.573, 5.618], [7.559, 3.341, 4.552], [4.82, 1.673, 3.965], [6.718, 3.004, 2.02], [5.829, 7.292, 7.187], [7.177, 8.333, 2.415], [2.391, 9.369, 1.461], [10.083, 4.931, 0.496], [9.062, 8.478, 7.592], [3.464, 6.764, 5.396], [8.895, 0.639, 8.622], [9.984, 7.364, 1.758], [4.301, 0.016, 6.813]], "O": [[6.486, 9.848, 8.111], [0.064, 3.138, 4.861], [5.558, 1.568, 9.677], [7.764, 0.715, 3.289], [3.207, 5.608, 8.019], [8.295, 6.003, 6.046], [7.526, 0.393, 0.888], [4.051, 1.898, 1.263], [8.229, 6.047, 8.962], [2.983, 9.755, 4.247], [1.734, 4.861, 5.785], [6.633, 2.066, 7.214], [3.209, 8.136, 8.235], [0.106, 9.984, 3.095], [1.249, 4.733, 2.542], [0.421, 4.783, 8.231], [1.809, 2.963, 7.423], [7.644, 8.383, 10.301], [8.894, 8.285, 4.596], [3.129, 0.674, 9.352], [4.355, 7.608, 3.006], [4.27, 3.015, 7.992], [2.678, 3.802, 10.269], [10.184, 10.047, 0.555], [6.149, 6.047, 4.159], [0.473, 2.269, 9.801], [4.533, 4.226, 5.807], [6.918, 5.719, 0.959], [6.528, 4.683, 7.896], [5.348, 4.149, 10.289], [9.21, 3.063, 7.018]], "Si": [[3.772, 2.44, 2.856], [6.687, 9.268, 1.072], [10.208, 5.63, 2.038], [0.454, 8.242, 7.948], [1.72, 6.487, 5.469]]}}, "structure_relaxed_by_dft": {"cubic_cell_side_angstrom": 10.338, "positions_angstrom": {"Al": [[2.875, 9.874, 7.88], [8.335, 3.528, 2.794], [2.553, 6.761, 9.272], [0.42, 3.792, 6.586], [1.416, 3.516, 9.078], [7.906, 9.376, 8.823], [4.108, 6.903, 7.152], [0.12, 0.57, 9.418], [9.948, 5.871, 9.327], [10.221, 8.201, 3.414], [3.006, 7.975, 4.051], [5.222, 0.946, 8.123], [0.796, 8.502, 0.724], [4.467, 5.328, 4.406], [4.266, 2.935, 9.886], [3.82, 8.088, 1.328], [6.897, 2.041, 0.478], [0.764, 3.035, 3.229], [7.055, 4.757, 9.69], [5.725, 9.051, 6.736], [8.867, 2.333, 5.403], [9.612, 3.173, 0.395], [5.646, 3.482, 7.012], [4.474, 0.164, 4.896], [7.199, 6.237, 7.485], [3.778, 0.237, 0.546], [7.747, 5.215, 4.539], [9.291, 7.448, 6.073], [6.011, 7.851, 3.688], [8.098, 2.245, 8.181], [8.052, 7.142, 1.332], [2.748, 4.953, 1.423], [9.587, 10.295, 7.068], [5.749, 4.544, 1.671], [1.884, 0.124, 2.907], [9.17, 0.568, 2.049], [7.852, 9.825, 4.569], [6.539, 2.036, 3.589], [3.097, 4.09, 6.976]], "N": [[5.076, 9.337, 0.802], [1.325, 7.264, 4.002], [3.057, 6.576, 0.659], [4.094, 4.309, 2.719], [6.056, 9.284, 4.906], [9.658, 2.422, 2.107], [2.166, 1.938, 3.081], [0.977, 9.906, 7.964], [0.71, 7.246, 6.602], [8.013, 3.13, 9.81], [0.742, 7.423, 9.427], [8.911, 5.26, 3.101], [8.873, 0.56, 5.607], [7.551, 3.328, 4.557], [4.82, 1.656, 3.914], [6.728, 3.025, 2.026], [5.83, 7.307, 7.173], [7.204, 8.348, 2.421], [2.4, 9.411, 1.369], [10.106, 4.917, 0.506], [9.03, 8.484, 7.58], [3.465, 6.741, 5.393], [8.838, 0.632, 8.608], [9.985, 7.351, 1.756], [4.253, 10.328, 6.729]], "O": [[6.363, 9.852, 8.176], [0.073, 3.116, 4.875], [5.6, 1.67, 9.719], [7.757, 0.715, 3.294], [3.209, 5.594, 8.013], [8.284, 5.997, 6.051], [7.548, 0.414, 0.903], [4.006, 1.929, 1.222], [8.226, 6.049, 8.958], [2.987, 9.726, 4.174], [1.716, 4.857, 5.807], [6.542, 2.014, 7.248], [3.18, 8.102, 8.199], [0.128, 9.961, 3.073], [1.267, 4.729, 2.553], [0.414, 4.749, 8.24], [1.8, 2.936, 7.419], [7.644, 8.402, 10.294], [8.894, 8.276, 4.589], [3.433, 0.586, 9.19], [4.359, 7.6, 2.984], [4.246, 3.024, 8.03], [2.683, 3.828, 10.267], [10.14, 10.024, 0.564], [6.148, 6.025, 4.136], [0.497, 2.234, 9.811], [4.52, 4.208, 5.817], [6.983, 5.735, 0.985], [6.522, 4.67, 7.897], [5.362, 4.255, 10.31], [9.173, 3.045, 7.022]], "Si": [[3.765, 2.447, 2.835], [6.706, 9.29, 1.092], [10.21, 5.618, 2.049], [0.426, 8.232, 7.953], [1.714, 6.482, 5.473]]}}, "run_times": ["melt and quench on the learned potential PET-MAD-S 1.6 (with VASP's single points, to correct its pressure), 6 runs (100 to 102 atoms): 7,725 to 9,375 s each on 4 vCPUs (AMD EPYC).", "r²SCAN+rVV10 relaxation in VASP, 6 runs (100 to 102 atoms): 278 to 543 s each on 16 vCPUs (AMD EPYC).", "r²SCAN response to a field in VASP, 4 runs (100 to 102 atoms): 643 to 919 s each on 16 vCPUs (AMD EPYC).", "r²SCAN+rVV10 force constants in VASP, 4 runs (100 to 102 atoms): 353 to 918 s each on 16 vCPUs (AMD EPYC).", "r²SCAN+rVV10 elastic constants in VASP, 6 runs (100 to 102 atoms): 479 to 974 s each on 16 vCPUs (AMD EPYC, Intel Xeon).", "HSE06 levels in VASP, 4 runs (100 to 102 atoms): 74 to 108 s each on 16 vCPUs (AMD EPYC, Intel Xeon).", "r²SCAN optical spectrum in VASP, 4 runs (100 to 102 atoms): 295 to 446 s each on 16 vCPUs (AMD EPYC, Intel Xeon)."]}